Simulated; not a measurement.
{"formula": "SrMg4Ir", "space_group": "Pmma", "property": "Bader charges", "method": {"name": "r²SCAN, with Bader's analysis of the density", "program": "our DFT code", "known_error": "In our tests on over 100 crystals, our DFT code's and VASP's mean charges of an element differed by 0.01 e in the median, and by about 0.3 e at most, in perchlorates, where our DFT code's match a calculation with all the electrons."}, "notes": ["Sites are numbered by element in the order of the structure's list, and are given only where an element's atoms differ by 0.05 e or more.", "A Bader charge is not an oxidation state: in a salt it's usually smaller, and in an alloy it also counts how the atoms share the space.", "Our own script averages the atoms' charges, and gives any maximum of the density on a bond between two like atoms of a non-metal or metalloid to those atoms.", "Electrons between the atoms, as in an electride, count as an atom's unless the density has a maximum there.", "The values leave out spin–orbit coupling."], "structure": {"cell": {"a": 8.76, "b": 4.292, "c": 7.796}, "sites": [["Sr", "2e", 0.25, 0, 0.4096], ["Mg", "2a", 0, 0, 0], ["Mg", "2f", 0.25, 0.5, 0.0317], ["Mg", "4j", 0.0753, 0.5, 0.7115], ["Ir", "2e", 0.25, 0, 0.8108]], "relaxed_in": "r²SCAN", "starting_structure": "a calculated one from the Alexandria database"}, "values": {"mean_charges_e": {"Sr": 1.22, "Mg": 0.88, "Ir": -4.75}, "charges_of_unlike_sites_e": {"Mg1": 1.33, "Mg2": 0.7, "Mg3": 0.75}, "mean_basin_volumes_Å3": {"Sr": 23.3, "Mg": 15.8, "Ir": 59.9}}, "ground_state": {"method": "r²SCAN", "program": "our DFT code", "energy_above_hull_meV_per_atom": 8, "magnetic_order": "none"}, "run_times": {"this_property": ["Our DFT code, r²SCAN single point with Bader charges (12 atoms, 320 k-points): 18 s on 16 vCPUs (AMD EPYC)."]}}